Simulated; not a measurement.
{"conductor": "Au (fcc)", "boundary": "Σ17 (334)[1-10] symmetric tilt boundary", "disorientation_deg": 61.9, "series": ["The resistance of grain boundaries in Au (fcc): symmetric tilt about [1-10]", "The resistance of the Σ17 (334)[1-10] symmetric tilt boundary in cubic conductors"], "method": "Landauer transmission at zero bias between two semi-infinite perfect crystals, from plane-wave PAW DFT in our DFT code, in r²SCAN, PBEsol, LAK (the meta-GGA of Lebeda, Aschebrock and Kümmel) and PBEsol+SOC (with spin–orbit coupling), all on one structure. The junction's potential comes from a slab of 158 atoms, with about 15 Å or more of each crystal, k-points that span 38 Å or more, a Gaussian smearing of 0.1 eV and no search for lower electronic states. Each crystal's potential comes from a bulk run of its own. The plane waves fade out smoothly around 420 eV in r²SCAN, 330 eV in PBEsol, 570 eV in LAK and 330 eV in PBEsol+SOC. The conductance per area, G, is averaged over the electrons' energies at 300 K, with the atoms at rest, and is summed over 677 inequivalent k-points in r²SCAN, which the program refined. With G₁ and G₂ the perfect crystals' ballistic conductances, the specific resistance is 1/G − (1/G₁ + 1/G₂)/2, a formula that takes the arriving electrons' directions to be randomised. 1 fΩ m² is 10⁻¹⁵ Ω m². In r²SCAN, PBEsol, LAK and PBEsol+SOC we left out the program's second self-consistent run, at 300 K and on refined k-points.", "structure_found_by": "The clean boundary is flat, ordered and at 0 K. 8,221 trials on interatomic potentials, ranked by the learned potential PET-MAD, proposed its forms. r²SCAN relaxed the best in a periodic bicrystal, whose boundaries are about 14 Å apart, and this is the lowest that ended soundly, or the simplest that ties with it. It was then set between two perfect crystals at r²SCAN's lattice, which were held at the offset of that bicrystal's grains, and r²SCAN relaxed the 26 Å between them again, in a slab with about 7 Å or more of each.", "tests": "On 15 ordered grain boundaries in 11 conductors, 25 Å of each crystal in the slab changed the resistance by at most 0.5%. Relaxing a region about 10 Å thicker around each of those boundaries changed its resistance by at most 2%. As a second code, SIESTA with TBtrans repeated 200 of our smaller ordered boundaries in PBEsol, on the same structures and by the same formula. Of those, 95 had a guest, and 183 were drawn at random. It gave no result on 2 more. Our DFT code's whole resistance differed from SIESTA's by a median 1.3%, and by at most 20%.", "lab_check": "This method missed its lab check. As a share of what measured polycrystals show for each boundary crossed, which is itself uncertain by up to twofold, the median resistance of clean coincidence boundaries was about 90% in Al, 20% in Cu and 20% in Ni. Against less certain measurements it was about 50% in Au and 80% in Mo. Aluminium's coherent twin resisted 9 times as much as in its one measurement, in each of two programs. Earlier studies by this method missed too, as real boundaries in bulk metals resisted more than the calculated ones.", "doubts": ["Some of these results are doubtful; see the notes after them."], "results": {"r²SCAN": {"specific_resistance_fOhm_m2": 0.186, "conductance_per_fOhm_m2": 0.7318, "perfect_crystal's_ballistic_conductance_per_fOhm_m2": 0.847, "percent_of_channels_reflected": 13.6, "program's_estimate_of_the_k_sum's_error_in_the_conductance_percent": 0.2}, "PBEsol": {"specific_resistance_fOhm_m2": 0.2, "conductance_per_fOhm_m2": 0.7221, "perfect_crystal's_ballistic_conductance_per_fOhm_m2": 0.844, "percent_of_channels_reflected": 14.5, "program's_estimate_of_the_k_sum's_error_in_the_conductance_percent": 0.3}, "LAK": {"specific_resistance_fOhm_m2": 0.172, "conductance_per_fOhm_m2": 0.7421, "perfect_crystal's_ballistic_conductance_per_fOhm_m2": 0.85, "percent_of_channels_reflected": 12.7, "program's_estimate_of_the_k_sum's_error_in_the_conductance_percent": 0.2}, "PBEsol+SOC": {"specific_resistance_fOhm_m2": 0.223, "conductance_per_fOhm_m2": 0.7097, "perfect_crystal's_ballistic_conductance_per_fOhm_m2": 0.843, "percent_of_channels_reflected": 15.8, "program's_estimate_of_the_k_sum's_error_in_the_conductance_percent": 0.4}}, "range_across_methods_as_percent_of_their_mean": 26.4, "resistivity_that_one_such_boundary_across_a_line_every_10_nm_would_add_uOhm_cm": {"r²SCAN": 1.86, "PBEsol": 2.0, "LAK": 1.72, "PBEsol+SOC": 2.23}, "copper_calculated_likewise": {"boundary": "Σ17 (334)[1-10] symmetric tilt boundary", "specific_resistance_fOhm_m2": {"r²SCAN": 0.111, "PBEsol": 0.112, "LAK": 0.114}, "this_boundary's_over_that": {"r²SCAN": 1.7, "PBEsol": 1.8, "LAK": 1.5}}, "the_boundary": {"about": "In r²SCAN, for the clean boundary in the periodic bicrystal. A bond joins atoms within 3.52 Å. An atom is disturbed if its neighbours lie, as a root mean square, over a tenth of the shortest bond from their places in either grain. The grains are distorted even in their middles, so the bicrystal's two boundaries interact. ", "lattice_constants_A": [4.124, 4.124, 4.124], "energy_J_m2": 0.255, "excess_volume_A3_per_A2": 0.27, "repeat's_area_A2": 49.6, "the_boundary's_plane_is": "no mirror or glide plane", "disturbed_atoms_per_nm2": 30.2, "net_bonds_missing_per_nm2": 12.1, "shortest_distances_A": {"bicrystal": {"Au–Au": 2.79}, "bulk": {"Au–Au": 2.92}}}, "its_electrons": {"method": "r²SCAN", "percent_reflected_at_0.15_eV_below_the_Fermi_level_at_it_and_0.15_eV_above": [13, 14, 14], "least_and_most_Bader_charge_e": {"between_the_crystals": {"Au": [-0.02, 0.01]}, "in_the_lower_crystal": {"Au": 0.0}}}, "structure": {"repeat_in_the_plane_A": [[2.9164, 0.0, 0.0], [0.0, 17.0057, 0.0]], "lower_crystal": {"fills_the_heights_below_A": 1.205, "vectors_A": [[-2.9164, 0.0, 0.0], [0.0, -17.0057, 0.0], [1.4582, -2.5008, 0.3537]], "atoms_A": [["Au", 1.458, 7.754, 7.395]]}, "atoms_between_A": [["Au", 0.0, 16.266, 1.361], ["Au", 1.458, 13.747, 1.711], ["Au", 0.0, 11.224, 2.079], ["Au", 1.458, 8.717, 2.449], ["Au", 0.0, 6.225, 2.821], ["Au", 1.458, 3.757, 3.194], ["Au", 0.0, 1.29, 3.517], ["Au", 1.458, 15.785, 3.792], ["Au", 0.0, 13.236, 4.155], ["Au", 1.458, 10.712, 4.549], ["Au", 0.0, 8.211, 4.944], ["Au", 1.458, 5.735, 5.347], ["Au", 0.0, 3.28, 5.741], ["Au", 1.458, 0.816, 5.985], ["Au", 0.0, 15.298, 6.194], ["Au", 1.458, 12.74, 6.602], ["Au", 0.0, 10.219, 7.027], ["Au", 1.458, 7.727, 7.454], ["Au", 0.0, 5.259, 7.891], ["Au", 1.458, 2.819, 8.293], ["Au", 1.458, 14.834, 8.583], ["Au", 0.0, 0.343, 8.423], ["Au", 0.0, 12.253, 9.057], ["Au", 1.458, 9.745, 9.523], ["Au", 0.0, 7.256, 9.968], ["Au", 1.458, 4.798, 10.498], ["Au", 0.0, 2.393, 10.822], ["Au", 1.458, -0.077, 10.858], ["Au", 0.0, 14.39, 10.943], ["Au", 1.458, 11.783, 11.559], ["Au", 0.0, 9.35, 12.036], ["Au", 1.458, 6.8, 12.481], ["Au", 0.0, 4.532, 13.399], ["Au", 1.458, 2.025, 13.298], ["Au", 1.458, 13.957, 13.265], ["Au", 0.0, 16.513, 13.28], ["Au", 1.458, 10.646, 14.303], ["Au", 0.0, 8.099, 14.542], ["Au", 0.0, 12.855, 15.366], ["Au", 0.0, 1.028, 15.72], ["Au", 1.458, 15.501, 15.629], ["Au", 1.458, 3.512, 15.797], ["Au", 0.0, 5.898, 16.273], ["Au", 1.458, 8.349, 16.924], ["Au", 0.0, 10.79, 17.222], ["Au", 1.458, 13.365, 17.749], ["Au", 1.458, 1.404, 18.187], ["Au", 0.0, 15.914, 18.044], ["Au", 0.0, 3.862, 18.384], ["Au", 1.458, 6.283, 18.911], ["Au", 0.0, 8.799, 19.365], ["Au", 1.458, 11.298, 19.738], ["Au", 0.0, 13.828, 20.161], ["Au", 0.0, 1.842, 20.659], ["Au", 1.458, 16.355, 20.468], ["Au", 1.458, 4.29, 20.981], ["Au", 0.0, 6.768, 21.42], ["Au", 1.458, 9.27, 21.832], ["Au", 0.0, 11.776, 22.212], ["Au", 1.458, 14.302, 22.593], ["Au", 0.0, 16.824, 22.903], ["Au", 1.458, 2.301, 23.164], ["Au", 0.0, 4.765, 23.518], ["Au", 1.458, 7.245, 23.918], ["Au", 0.0, 9.747, 24.302], ["Au", 1.458, 12.258, 24.674], ["Au", 0.0, 14.778, 25.031], ["Au", 1.458, 0.284, 25.358], ["Au", 0.0, 2.769, 25.677], ["Au", 1.458, 5.242, 26.039], ["Au", 0.0, 7.735, 26.406], ["Au", 1.458, 10.239, 26.772], ["Au", 0.0, 12.75, 27.134], ["Au", 1.458, 15.257, 27.484]], "upper_crystal": {"fills_the_heights_above_A": 27.649, "vectors_A": [[2.9164, 0.0, 0.0], [0.0, 17.0057, 0.0], [-1.4582, 2.5008, 0.3537]], "atoms_A": [["Au", 1.458, 9.251, 21.813]]}}, "notes_on_the_results": {"doubts": ["Few or none of the search's random starts led straight to this form, so a lower one may well exist.", "A lower candidate was set aside, since its grains had distorted to their middles or its relaxation hadn't ended.", "The bicrystal in which it was searched was distorted even in its grains' middles, so thicker grains may have another form.", "An atom moved by 0.5 Å in the last relaxation, so this form differs from the bicrystal's."]}, "run_times": ["r²SCAN relaxation between two leads, in our DFT code (114 atoms): 597 s on 32 vCPUs (AMD EPYC 9755).", "r²SCAN transmission in our DFT code (158 atoms): 7,471 s on 32 vCPUs (Intel Xeon).", "PBEsol transmission in our DFT code (158 atoms): 3,210 s on 32 vCPUs (AMD EPYC 9755).", "LAK transmission in our DFT code (158 atoms): 5,235 s on 32 vCPUs (Intel Xeon).", "PBEsol+SOC transmission in our DFT code (158 atoms): 604 s on one H100."]}